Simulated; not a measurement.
{"formula": "TiO2", "space_group": "I4_1/amd", "property": "point defect", "of": {"defect": "interstitial As"}, "method": {"name": "r²SCAN supercell at one k-point, searched from several starting structures in PBEsol, relaxed in VASP, given its energies by single points in our DFT code, corrected for its size, and set against HSE06's band edges, with VASP's changes of energy in a larger supercell of 144 atoms", "program": "VASP 6.6.1 for the supercells' structures, with our DFT code for their energies, our DFT code for the band edges and the permittivity, and pydefect 0.10.1 for the correction", "known_error": "This sort of defect wasn't checked systematically, but donors' levels deeper than 0.1 eV were 0.4 eV from measured ones on average, and anion vacancies' 0.6 eV; formation energies were 0.5 eV off for Schottky and Frenkel pairs, nearly all in halides, and a like calculation of neutral oxygen vacancies was 0.8 eV off; those tests had no larger supercell. All those tests but the oxygen vacancies' had VASP's energies for the supercells, and not our DFT code's. The cells weren't relaxed again in our DFT code, which would usually change the energies only slightly."}, "notes": ["Charges from +5 to −3 were calculated, in a supercell of 72 atoms whose images lie 9.6 Å apart. There, at one mean-value k-point, away from Γ, VASP relaxed 32 defect structures with PBEsol, and then, with r²SCAN, the best at each charge that the defect held. A relaxation stops, often at its first step in the second functional, once it is predicted to gain under 4 meV more in the first or 8 meV in the second, and that gain is counted. One that runs out of steps may have up to 50 meV left. The size correction (after Kumagai and Oba) uses a static permittivity of 27 to 57 by axis.", "The remaining notes are on the crystal's structure and ground state.", "The gap in r²SCAN is typically 20 to 30% too narrow, by our tests."], "caution": "Some of these results are doubtful; see the notes after them.", "values": {"host_band_gap_eV": 3.64, "stable_charges": [5, 3, 2], "further_charges_may_be_stable": true, "transition_levels": [{"charges": "+5/+3", "above_valence_band_eV": 3.01, "below_conduction_band_eV": 0.63}, {"charges": "+3/+2", "above_valence_band_eV": null, "below_conduction_band_eV": null}], "formation_energy_with_fermi_level_at_valence_band_top_eV": {"+5": -11.49, "+3": -5.47, "+2": null}, "formation_energy_with_fermi_level_in_mid_gap_eV": -2.4, "growth_for_these_energies": {"favours_the_defect": "most", "chemical_potentials_from_elements_at_0_K_eV": {"As": 0.0}, "in_equilibrium_with": ["elemental As"]}}, "structure": {"origin_choice": 2, "cell": {"a": 3.778, "c": 9.583}, "sites": [["Ti", "4a", 0, 0.75, 0.125], ["O", "8e", 0, 0.25, 0.0823]], "relaxed_in": "r²SCAN", "starting_structure": "a measured one from the Crystallography Open Database"}, "ground_state": {"method": "r²SCAN", "program": "our DFT code", "energy_above_hull_meV_per_atom": 0, "magnetic_order": "none"}, "notes_on_the_results": {"notes": ["Aligned by the mean electrostatic potential, HSE06's valence-band top lies 0.63 eV below r²SCAN's, and its conduction-band bottom 0.49 eV above r²SCAN's, whose gap is 2.51 eV with the supercell's settings. Unless it is said below, a deep level stays put while those edges move, so its depth changes by that edge's shift.", "The formation energies and levels are from single points in our DFT code with r²SCAN, at the same k-point, on the structures that VASP relaxed: the perfect cell's and the defect's at charges of +5, +4, +3 and +1. The elements' energies are our DFT code's too, as the chemical potentials are. The structures, the spins, the orbitals that decide which states count, the band masses and the changes in the larger supercell are VASP's. So are r²SCAN's own gap and band edges above.", "With r²SCAN, VASP also relaxed the states that are stable or nearly so in a larger supercell, of 144 atoms whose images lie 12.2 Å apart, and corrected them likewise. That changed their energies by +0.21 eV at +5, +0.14 eV at +4, +0.12 eV at +3 and −0.11 eV at +1. The results include those changes, while the structures and any other state's energy are the first cell's. Counting from the valence-band top, the first cell alone gave (+5/+3) unsettled at 3.06 eV; (+3/+2) not settled; (+2/+1) not settled; (+1/0) not settled. A still larger cell might move the formation energy by up to as much again, either way.", "The level (+5/+3) is where those two charges cross, but the charge +4 may be stable between them, since its electron might trap itself in so polar a crystal, and no distortion that would trap it was calculated. The charge of +3 may not be stable at all, since the state at a charge of +4 may lie lower. The level (+3/+2) isn't settled: at a charge of +2, its electron might trap itself in so polar a crystal, and no distortion that would trap it was calculated. It isn't known whether the defect can turn negative.", "At a charge of +3, it has 4 O at 1.81 to 1.99 Å. At a charge of +5, it has 5 O at 1.72 to 1.80 Å.", "At a charge of +1 it or the atoms near it can rearrange, but the best such structure that was found misses being stable by 0.13 eV where it comes nearest: it has 4 O at 2.00 to 2.17 Å.", "At a charge of +5 the correction for the cell's size is 1.8 eV. It takes the charge as a point, and hasn't been tested here at so high a charge, so what rests on that state is less sure than usual.", "These further numbers aren't settled. By r²SCAN's own states, at +5, +4, +3 and +1, (+5/+4) lies 0.32 eV inside the conduction band. With a calculated band mass of 0.63 free-electron masses, a hydrogen-like model would bind the electron at a charge of +2 by roughly 0.039 eV.", "Whether a charge more negative than +2 is stable isn't known, since that turns on an energy that this method can't give.", "These numbers aren't settled, and are only for information. With the Fermi level at the valence-band top, the formation energy came out at −1.87 eV or less at a charge of +2, 1.75 eV or less at +1 and 5.38 eV or less at 0. A bound isn't a run's energy, but that of the next charge with a weakly bound carrier added.", "With the Fermi level less than 2.30 eV above the valence-band top its energy is below zero, so it would form until it had pushed the Fermi level back.", "The size correction reaches 1.8 eV in the first supercell, so the energy at a charge of +5 is less sure. Only its likeliest places were calculated, so a lower one may have been missed. Only the nearest neighbours are listed, so longer bonds may be left out. In such a compound of Ti, HSE06's gap may be too wide as well as too narrow, and the levels' depths err with it. The edges' error also passes into the formation energies of charged states, and of those with a shallow or localised carrier.", "This defect has settled charges or levels only in r²SCAN, so no other functional confirms them."]}, "run_times": {"this_property": ["Our DFT code, r²SCAN single point, 6 runs: from 3 s (6 atoms, 147 k-points) to 35 s (73 atoms, 1 k-point, spin-polarised, charged cell) on 4 vCPUs, summing to 1.9 min.", "Our DFT code, HSE06 single point with band energies (6 atoms, 147 k-points, bands at 5 k-points): 23 s on 16 vCPUs (AMD EPYC).", "Our DFT code, r²SCAN single point with band energies (6 atoms, 243 k-points, bands at 4 k-points): 7 s on 4 vCPUs (AMD EPYC).", "Our DFT code, r²SCAN DFPT Γ-point phonons, permittivity and Born charges with their ground state (6 atoms, 200 k-points, further k-points of its own for the field's response): 23 s on 4 vCPUs (Intel Xeon).", "pydefect, finite-size charge corrections, 47 runs: 2 to 5 s each on 4 vCPUs, summing to 1.8 min.", "Its runs, timed or not, include those on the perfect crystal, and any on an element, but not those behind its hull of competing phases."]}}